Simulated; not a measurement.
{"formula": "ZrCo4Sn6", "space_group": "I-42m", "property": "Mössbauer parameters", "of": {"nucleus": "119Sn"}, "method": {"name": "r²SCAN", "program": "dft", "known_error": "In our tests its isomer shifts missed 27 measured ones by 0.12 mm/s on average, and its splittings were typically a quarter off, and too large for tin(II)."}, "notes": ["The parameters are for atoms at rest. Velocities are for the γ ray of 23.87 keV. The splitting has the sign of eQVzz, for the excited level's tabulated quadrupole moment Q of −132 mb (Stone, IAEA, INDC(NDS)-0833, 2021). A site's number counts its element's sites in the structure's order.", "The hyperfine field rests on the calculated magnetic order, leaves out its orbital and dipolar parts, and isn't given as a value. At Sb in Pd₂MnSb it was 15% too large (Phys. Rev. C 13, OSTI 7362589).", "The isomer shift is against CaSnO₃ or SnO₂, from the density at the nucleus by a straight line that is fitted to the measured shifts of 27 sites. How well it ranks similar crystals hasn't been tested.", "Spin–orbit coupling is left out, which can move the gradients at and beside Sn. In our tests it moved some heavy elements' by next to nothing, and Bi's in Bi₂Se₃ by over half.", "The gradients are those of the magnetic state, whose order, uneven filling of the orbitals or slight distortion can give a site a gradient or an asymmetry that the structure's symmetry forbids.", "The remaining notes are on the crystal's structure and ground state.", "r²SCAN puts the magnetic metals Cr, Fe and Co too low in energy beside many of their compounds, so one that has been made can seem unstable, most of all where that element is among its competing phases. r²SCAN puts grey tin, the reference for Sn, about 0.1 eV per atom too far below white tin, the metal (against the real difference in Mehl et al., arXiv:2010.07168). So a metal's formation energy can be about 0.1 eV too high for each Sn atom, as our fit to measured intermetallics also finds, with a wide scatter. That changes its energy above the hull only where elemental Sn is a competing phase."], "caution": "The crystal's structure or ground state is in some doubt; see the notes after the results.", "structure": {"cell": {"a": 6.578, "c": 9.327}, "sites": [["Zr", "2a", 0, 0, 0], ["Co", "8i", 0.1813, 0.1813, 0.4301], ["Sn", "4c", 0, 0.5, 0], ["Sn", "8i", 0.1646, 0.1646, 0.712]], "relaxed_in": "r²SCAN", "starting_structure": "a calculated one from the Alexandria database"}, "values": {"sites": {"Sn1": {"isomer_shift_mm_per_s": 1.77, "quadrupole_splitting_mm_per_s": -2.46, "Vzz_1e21_V_per_m2": 28.9, "asymmetry": 0.4, "Vzz_axis": "along c", "contact_hyperfine_field_T": null}, "Sn2": {"isomer_shift_mm_per_s": 1.85, "quadrupole_splitting_mm_per_s": 1.86, "Vzz_1e21_V_per_m2": -22.3, "asymmetry": 0.23, "Vzz_axis": "at 13° to its shortest bond (to Co)", "contact_hyperfine_field_T": null}}, "mean_isomer_shift_mm_per_s": 1.82}, "ground_state": {"method": "r²SCAN", "program": "dft", "energy_above_hull_meV_per_atom": 131, "magnetic_order": "ferromagnetic"}, "notes_on_the_results": {"notes": ["At Sn1 the calculation gives a contact hyperfine field of −7.2 T, counted as positive along the crystal's net spin moment.", "At Sn2 the calculation gives a contact hyperfine field of −2.8 T, counted as positive along the crystal's net spin moment.", "By Löwdin's projections, Sn1's valence shell holds 1.40 s and 2.79 p electrons, of which the p orbital along the axis of Vzz holds 0.73 electrons, and the two across it 1.03 each on average; Sn2's valence shell holds 1.44 s and 2.75 p electrons, of which the p orbital along the axis of Vzz holds 1.07 electrons, and the two across it 0.84 each on average. These counts move charge from anions to cations, so they compare only between sites with like neighbours, and to about 0.03 electron. In our tests such counts followed large changes of a gradient, but not always those of about 10%. In a few test crystals an s electron was worth about +3.6 mm/s of shift, and a p electron −0.4.", "The remaining notes are on the crystal's structure and ground state.", "DFT often gives a metal weak moments that the real one lacks, so this one's may not be real."]}, "run_times": {"this_property": ["r²SCAN single point with electric field gradients, 2 runs (11 atoms, spin-polarised): 52 s (432 k-points) and 1.7 min (10×10×10 k-mesh) on 16 vCPUs (AMD EPYC).", "r²SCAN single point (11 atoms, 432 k-points, spin-polarised): 68 s on 16 vCPUs (AMD EPYC).", "Together these used 59 vCPU-minutes."]}}